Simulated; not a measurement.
{"formula": "La2Zr2O5Te2", "space_group": "I4/mmm", "property": "electric field gradients and quadrupole couplings", "method": {"name": "r²SCAN+rVV10", "program": "dft", "known_error": "In our tests on 74 crystals, 83 quadrupole couplings of various elements lay typically 10% from the measured ones, and within 25% four times in five, though small ones can be far off."}, "notes": ["The gradients are for atoms at rest. Vzz is the tensor's principal value of largest size. A coupling is the size of eQVzz/h, for the isotope's tabulated quadrupole moment Q (Stone, IAEA, INDC(NDS)-0833, 2021). A site's number counts its element's sites in the structure's order.", "Spin–orbit coupling is left out, which can move the gradients at and beside Te. In our tests it moved some heavy elements' by next to nothing, and Bi's in Bi₂Se₃ by over half.", "The remaining notes are on the crystal's structure and ground state.", "The gap in r²SCAN+rVV10 is typically 20 to 30% too narrow, by our tests.", "With spin–orbit coupling a gap in r²SCAN+rVV10 is usually too narrow, so it needn't be nearer the real one than the gap without."], "values": {"sites": {"La": {"Vzz_1e21_V_per_m2": 9.07, "asymmetry": 0.0, "Vzz_axis": "along c", "isotope": "139La", "quadrupole_coupling_size_MHz": 45.2, "highest_NQR_line_MHz": 9.68}, "Zr": {"Vzz_1e21_V_per_m2": 4.79, "asymmetry": 0.0, "isotope": "91Zr", "quadrupole_coupling_size_MHz": 20.4, "highest_NQR_line_MHz": 6.11}, "O1": {"Vzz_1e21_V_per_m2": 0.22, "asymmetry": 0.0, "isotope": "17O", "quadrupole_coupling_size_MHz": 0.136, "highest_NQR_line_MHz": 0.041}, "O2": {"Vzz_1e21_V_per_m2": 1.18, "asymmetry": 0.21, "isotope": "17O", "quadrupole_coupling_size_MHz": 0.728, "highest_NQR_line_MHz": 0.216}, "Te": {"Vzz_1e21_V_per_m2": 9.09, "asymmetry": 0.0}}}, "structure": {"cell": {"a": 4.111, "c": 26.722}, "sites": [["La", "4e", 0, 0, 0.3493], ["Zr", "4e", 0, 0, 0.0728], ["O", "2a", 0, 0, 0], ["O", "8g", 0, 0.5, 0.0914], ["Te", "4e", 0, 0, 0.2009]], "relaxed_in": "r²SCAN+rVV10", "starting_structure": "a calculated one from the Alexandria database"}, "ground_state": {"method": "r²SCAN+rVV10", "program": "dft", "energy_above_hull_meV_per_atom": 99, "magnetic_order": "none"}, "run_times": {"this_property": ["r²SCAN+rVV10 single point with electric field gradients (11 atoms, 243 k-points): 15 s on 4 vCPUs (AMD EPYC)."]}}